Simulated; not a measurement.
{"formula": "CaAgAs", "space_group": "P6_3mc", "property": "Bader charges", "method": {"name": "r²SCAN, with Bader's analysis of the density", "program": "our DFT code", "known_error": "In our tests on over 100 crystals, our DFT code's and VASP's mean charges of an element differed by 0.01 e in the median, and by about 0.3 e at most, in perchlorates, where our DFT code's match a calculation with all the electrons."}, "notes": ["A Bader charge is not an oxidation state: in a salt it's usually smaller, and in an alloy it also counts how the atoms share the space.", "Our own script averages the atoms' charges, and gives any maximum of the density on a bond between two like atoms of a non-metal or metalloid to those atoms."], "caution": "The crystal's structure or ground state is in some doubt; see the notes after the results.", "structure": {"cell": {"a": 4.466, "c": 7.684}, "sites": [["Ca", "2a", 0, 0, 0], ["Ag", "2b", "1/3", "2/3", 0.232], ["As", "2b", "1/3", "2/3", 0.7798]], "relaxed_in": "r²SCAN", "starting_structure": "a calculated one from the Open Quantum Materials Database"}, "values": {"mean_charges_e": {"Ca": 1.45, "Ag": -0.27, "As": -1.18}, "mean_basin_volumes_Å3": {"Ca": 14.0, "Ag": 22.9, "As": 29.4}}, "ground_state": {"method": "r²SCAN", "program": "our DFT code", "energy_above_hull_meV_per_atom": 41, "magnetic_order": "none"}, "notes_on_the_results": {"notes": ["The remaining notes are on the crystal's structure and ground state.", "The crystal lies 41 meV per atom above another structure of this formula, a measured one (COD 7209305) in space group P-62m.", "In r²SCAN, a gap as narrow as this crystal's is often half the real one, or less."]}, "run_times": {"this_property": ["Our DFT code, r²SCAN single point with Bader charges (6 atoms, 405 k-points): 14 s on 4 vCPUs (Intel Xeon)."]}}